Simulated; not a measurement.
{"formula": "CsLiCeBr5", "space_group": "C2/c", "property": "electric field gradients and quadrupole couplings", "method": {"name": "r²SCAN+U (U = 1 eV on Ce)", "program": "dft", "known_error": "In our tests on 74 crystals, none a known magnet or with a U, 83 quadrupole couplings lay typically 10% from the measured ones, but small ones can be far off, and in four salts with nearly degenerate d orbitals Fe's Mössbauer splittings were mostly 1.6 to 3 times too large."}, "notes": ["The gradients are for atoms at rest. Vzz is the tensor's principal value of largest size. A coupling is the size of eQVzz/h, for the isotope's tabulated quadrupole moment Q (Stone, IAEA, INDC(NDS)-0833, 2021). A site's number counts its element's sites in the structure's order.", "Spin–orbit coupling is left out, which can move the gradients at and beside Ce. In our tests it moved some heavy elements' by next to nothing, and Bi's in Bi₂Se₃ by over half.", "The gradients are those of the magnetic state, whose order, uneven filling of the orbitals or slight distortion can give a site a gradient or an asymmetry that the structure's symmetry forbids. Where it makes a site's atoms differ, the largest is given. An NQR line leaves out the hyperfine field of that order, which would split it.", "The remaining notes are on the crystal's structure and ground state.", "In our tests on UO₂, CeO₂ and CeF₃, the gap in r²SCAN+U was about 1 to 3 eV too narrow (against the measured gaps in Chen and Kaltsoyannis, J. Phys. Chem. C 126, 11426, 2022; Lukens et al., Chemical Science, 2023; and Itoh et al., Journal of Luminescence, 2009).", "r²SCAN+U can choose the wrong magnetic order, or give one to a crystal that really has none."], "caution": "The crystal's structure or ground state is in some doubt; see the notes after the results.", "values": {"sites": {"Cs": {"Vzz_1e21_V_per_m2": 7.02, "asymmetry": 0.1, "isotope": "133Cs", "quadrupole_coupling_size_MHz": 0.583, "highest_NQR_line_MHz": 0.125}, "Li": {"Vzz_1e21_V_per_m2": -0.024, "asymmetry": 0.67, "isotope": "7Li", "quadrupole_coupling_size_MHz": 0.023, "highest_NQR_line_MHz": 0.013}, "Ce": {"Vzz_1e21_V_per_m2": null}, "Br1": {"Vzz_1e21_V_per_m2": 10.2, "asymmetry": 0.49, "Vzz_axis": "along c", "isotope": "79Br", "quadrupole_coupling_size_MHz": 76.0, "highest_NQR_line_MHz": 39.5}, "Br2": {"Vzz_1e21_V_per_m2": 7.72, "asymmetry": 0.38, "Vzz_axis": "at 35° to its shortest bond (to Li)", "isotope": "79Br", "quadrupole_coupling_size_MHz": 57.6, "highest_NQR_line_MHz": 29.5}, "Br3": {"Vzz_1e21_V_per_m2": 9.23, "asymmetry": 0.21, "Vzz_axis": "at 24° to its shortest bond (to Li)", "isotope": "79Br", "quadrupole_coupling_size_MHz": 68.9, "highest_NQR_line_MHz": 34.7}}}, "structure": {"cell": {"a": 9.684, "b": 13.071, "c": 10.9, "beta": 112.55}, "sites": [["Cs", "4e", 0, 0.3504, 0.25], ["Li", "4e", 0, 0.6921, 0.25], ["Ce", "4a", 0, 0, 0], ["Br", "4e", 0, 0.079, 0.25], ["Br", "8f", 0.1048, 0.2031, 0.6074], ["Br", "8f", 0.1944, 0.4257, 0.9252]], "relaxed_in": "r²SCAN+U (U = 1 eV on Ce)", "starting_structure": "a calculated one from the Alexandria database"}, "ground_state": {"method": "r²SCAN+U", "program": "dft", "energy_above_hull_meV_per_atom": 42, "magnetic_order": "antiferromagnetic", "kind_of_order_is_decided_in_this_method": false}, "notes_on_the_results": {"notes": ["In 10²¹ V/m², Vzz comes out as +3.93 (asymmetry 0.71) at Ce. That isn't given as a value, since the f shell may be partly filled, and this calculation can't be relied on for which of its orbitals are filled.", "By Löwdin's projections, Br1's p orbital along the axis of Vzz holds 1.71 electrons, and the two across it 1.84 each on average; Br2's p orbital along the axis of Vzz holds 1.79 electrons, and the two across it 1.86 each on average; Br3's p orbital along the axis of Vzz holds 1.78 electrons, and the two across it 1.87 each on average. These counts move charge from anions to cations, so they compare only between sites with like neighbours, and to about 0.03 electron. In our tests an imbalance of under 0.2 electron followed the gradient poorly.", "The remaining notes are on the crystal's structure and ground state.", "The magnetic order is undecided, since the lowest states are too close to rank with confidence.", "The gap depends on the order: in r²SCAN+U and on the same k-points, another state, with a net moment of 1.0 μB per formula unit, has a gap that is 0.05 eV narrower.", "The electrons with a U may settle in several states, and this is the lowest that a search found in this cell."]}, "run_times": {"this_property": ["r²SCAN+U single point with electric field gradients (16 atoms, 63 k-points, spin-polarised): 1.7 min on 16 vCPUs (Intel Xeon).", "r²SCAN+U single point (16 atoms, 63 k-points, spin-polarised): 2.0 min on 16 vCPUs (Intel Xeon).", "Together these used 59 vCPU-minutes."]}}